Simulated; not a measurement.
{"material": "amorphous SiO₂/largely crystalline HfO₂ with an oxide layer of 50% Ga and 50% Sc, at 3.6×10¹⁴ cations/cm²", "family": "thinner and thicker dipole layers between amorphous silica and largely crystalline hafnia", "design": {"dopant": "Sc", "codopant": "Ga", "share": 50, "cations": 4}, "added_cations_1e14_per_cm2": {"Ga": 1.81, "Sc": 1.81}, "method": "Learned potentials made this structure. NEP89 quenched the two films, and PET-MAD relaxed them, and then, with every mass set to 25 u, melted the middle of the stack at 5000 K, held it at 3200 K for 4.5 ps, cooled it to 1400 K in 9 ps and then to 100 K, and relaxed it. r²SCAN at 500 eV (PAW, Γ point, dipole correction) then relaxed it for up to 12 steps, towards 0.12 eV/Å. Atoms tagged 0 stayed where the potentials put them, and those tagged 2 moved as one body. The undoped stacks' and crystalline oxides' values were calculated beforehand in the DFT code, with the same PAW files. A threshold shift is the vacuum step of a blank, which is the same stack with a layer of HfO₂, less this stack's. The blank's layer has as many cations as this one. What HSE06 adds to the blank is taken from a blank with eight. No cell was tested for whether bonds still join the silica to the hafnia.", "check_against_measurements": "At this dose the method failed its check. With La, Al and Y, mean shifts from the blank were 0.165 V off, where predicting no shift gives 0.166, though the three came out in the measured order. From the stack with no layer, which wasn't the check's zero, they were 0.05 V off. The measured values were interpolated or scaled from other doses, and the other elements and quantities are unchecked at this one. No measured shift was compared for Ga. Measured with Sc alone, in other stacks: −0.05 V for a whole film of its oxide, with fixed charge taken out (Adachi et al., ECS Transactions 11(4), 157, 2007).", "limits": "There is no silicon channel, gate metal or fixed charge, and the layer was put at the interface by hand. The potentials have no explicit long-range electrostatics. PET-MAD's energies favour large dipoles more than r²SCAN's do, so it probably exaggerates differences between layers. The slab's free faces can set its gap. The melt's height is fixed by an assumed volume for each oxide, which the added thickness mostly repeats.", "note": "This is one small glass. Its step scatters from glass to glass by 0.6 to 1.2 V, depending on the layer, so only the mean of many is a prediction. A state's shares are as the DFT code divides it among the atoms, and another division would give other shares.", "zero_of_the_shifts": "The blank only adds HfO₂ to HfO₂, which should shift nothing, yet its vacuum step lies 0.21 ± 0.05 V from that of the stack with no layer, for an unknown cause. So the zero of these shifts is unsure by about that much, and those from the blank were mostly more negative than the measured ones. This layer's mean shift is negative from the blank and positive from the stack with no layer, so the calculation doesn't show which way it moves a threshold.", "threshold_shift_of_all_cells_V": {"mean": -0.055, "standard_error": 0.077, "cells": 127, "mean_from_the_stack_with_no_layer": 0.153}, "r2SCAN": {"vacuum_step_hafnia_less_silica_eV": -0.721, "slab_gap_eV": 3.842, "highest_filled_state_shares": {"O": 0.96, "Si": 0.0, "Hf": 0.04, "Sc": 0.0, "Ga": 0.0}, "lowest_empty_state_shares": {"O": 0.29, "Si": 0.01, "Hf": 0.32, "Sc": 0.37, "Ga": 0.01}, "threshold_shift_V": -1.066, "largest_force_left_eV_per_angstrom": 0.062, "dopants": {"Ga": {"effective_coordination_number": 4.4, "oxygen_bond_angstrom": 1.876, "share_of_its_oxygens_on_Si": 0.78, "share_of_its_oxygens_on_Hf": 0.33}, "Sc": {"effective_coordination_number": 5.31, "oxygen_bond_angstrom": 2.131, "share_of_its_oxygens_on_Si": 0.67, "share_of_its_oxygens_on_Hf": 0.33}}, "Si_O_Si_bridges": 39, "oxygens_on_one_Si": 18, "O_O_bonds": 0}, "structure_from_the_learned_potentials": {"cell_angstrom": [10.5, 10.5, 28.0], "elements": "O O O O O Si Si O Si Si Si Si O O O O O O Si O O O Si O Si Si O Si Si O O O O O O Si O O O O Si O O O O Si Si Si O O O Si Si Si O O O O O O O Si O O O Si O O Si Si O O Hf O O O Hf Hf O O O O Hf O O Hf O O Hf O Hf O O O Hf O O O O O Hf Hf O O O O O O O Hf O O O O O O O Hf Hf Hf Hf O O O O O Hf O O Hf Hf O O Hf Hf O O Hf Hf O Hf Hf O O Sc O O O O O O Sc Ga Ga", "tags": "0001110111010010110000111011001110100011000101001010110000100111100011111221121121211121112222111222211222222112111211222111222222121121121112211111111111", "positions_angstrom": [[0.65, 7.372, 8.896], [7.923, 1.244, 9.124], [8.606, 9.774, 6.112], [1.379, 5.278, 13.779], [3.256, 9.171, 10.472], [7.22, 7.249, 10.193], [7.054, 9.508, 6.554], [7.063, 6.002, 11.22], [8.251, 2.798, 9.465], [6.236, 4.531, 11.219], [3.577, 5.791, 7.486], [4.58, 8.605, 11.338], [9.646, 9.429, 8.419], [1.666, 3.479, 5.56], [8.752, 8.02, 10.469], [0.365, 2.667, 7.658], [0.832, 2.736, 12.531], [2.542, 5.854, 11.5], [6.63, 6.561, 7.29], [2.725, 1.775, 7.181], [2.504, 6.864, 6.887], [7.392, 6.573, 8.734], [2.393, 2.417, 12.015], [2.298, 0.845, 11.562], [1.513, 8.502, 15.561], [6.426, 0.661, 8.862], [5.735, 0.706, 10.309], [9.923, 3.247, 11.792], [10.016, 9.482, 6.851], [9.395, 3.806, 5.787], [9.682, 2.827, 10.249], [9.967, 4.862, 11.856], [5.096, 9.818, 12.275], [0.58, 0.2, 6.668], [7.755, 10.486, 12.059], [1.262, 1.297, 7.671], [8.175, 3.65, 8.1], [7.003, 2.709, 5.86], [7.131, 3.416, 10.467], [4.871, 4.789, 10.389], [0.353, 3.848, 6.511], [1.536, 0.612, 9.099], [5.041, 6.431, 7.578], [6.127, 1.592, 12.97], [3.737, 4.37, 6.741], [4.977, 5.371, 15.696], [5.783, 1.675, 6.17], [3.136, 2.977, 6.176], [9.121, 10.001, 14.225], [4.432, 2.27, 5.443], [4.373, 7.39, 12.367], [7.929, 3.869, 6.513], [3.233, 4.906, 10.434], [1.975, 10.232, 10.434], [6.676, 9.743, 8.127], [6.801, 7.912, 6.384], [5.627, 1.62, 7.804], [6.175, 0.134, 5.728], [3.879, 0.458, 14.709], [0.434, 5.36, 7.128], [0.163, 8.031, 6.434], [10.173, 8.476, 9.613], [0.58, 9.313, 10.701], [5.984, 4.374, 12.778], [5.9, 8.196, 10.364], [0.928, 6.899, 7.34], [2.892, 5.455, 8.918], [7.207, 5.324, 6.403], [6.189, 0.408, 11.852], [10.39, 5.649, 13.213], [2.721, 3.349, 10.73], [10.083, 7.204, 13.049], [8.185, 1.215, 13.941], [1.463, 0.158, 20.544], [10.207, 8.264, 22.555], [4.834, 3.738, 15.951], [9.243, 8.108, 17.656], [3.21, 1.575, 21.028], [6.794, 1.328, 15.416], [0.046, 1.617, 18.535], [6.712, 0.205, 22.499], [3.214, 7.568, 19.026], [10.208, 6.824, 21.031], [1.041, 10.109, 15.561], [2.977, 0.264, 18.468], [8.268, 5.194, 18.515], [4.959, 7.938, 20.741], [8.689, 6.299, 16.841], [1.984, 9.17, 18.896], [4.519, 6.04, 17.098], [4.96, 9.411, 22.13], [8.471, 5.41, 20.545], [3.21, 0.206, 22.501], [8.456, 7.936, 20.743], [2.946, 0.371, 16.428], [2.124, 7.947, 14.222], [6.432, 5.863, 15.259], [6.706, 8.264, 22.557], [4.959, 2.69, 20.738], [6.711, 5.454, 22.5], [4.96, 4.161, 22.128], [1.175, 3.281, 18.176], [10.004, 6.965, 18.97], [10.212, 5.455, 22.505], [3.21, 5.456, 22.502], [3.21, 8.266, 22.555], [8.471, 0.158, 20.545], [1.462, 5.408, 20.546], [10.212, 0.204, 22.502], [8.821, 8.727, 12.752], [9.63, 4.882, 14.485], [8.46, 2.687, 20.742], [4.698, 1.485, 16.812], [9.925, 4.179, 18.506], [8.428, 10.09, 17.16], [1.459, 7.936, 20.744], [0.224, 7.596, 16.127], [5.07, 7.505, 18.238], [3.208, 6.826, 21.03], [6.707, 6.825, 21.031], [1.46, 9.411, 22.13], [5.534, 9.176, 17.343], [6.641, 4.199, 18.202], [2.613, 8.774, 16.788], [4.964, 0.162, 20.544], [10.212, 3.014, 22.552], [8.46, 9.41, 22.13], [6.708, 3.015, 22.554], [1.462, 2.687, 20.741], [1.462, 4.16, 22.13], [10.21, 0.671, 16.799], [3.212, 3.014, 22.554], [1.597, 1.975, 16.441], [5.028, 3.081, 18.083], [6.709, 1.577, 21.029], [3.142, 3.301, 18.67], [6.407, 1.591, 18.754], [8.463, 4.16, 22.129], [6.509, 0.374, 17.218], [6.925, 6.98, 18.857], [4.878, 2.097, 14.54], [10.211, 1.574, 21.028], [4.961, 5.411, 20.544], [9.647, 1.98, 15.342], [0.748, 3.303, 14.823], [0.996, 4.474, 16.456], [4.103, 5.803, 14.399], [0.227, 9.431, 18.037], [7.253, 7.882, 13.223], [8.825, 2.634, 12.761], [3.283, 2.682, 13.337], [5.999, 6.34, 13.399], [10.237, 5.749, 16.016], [2.812, 6.483, 13.246]]}, "structure_after_r2SCAN": {"cell_angstrom": [10.5, 10.5, 28.0], "elements": "O O O O O Si Si O Si Si Si Si O O O O O O Si O O O Si O Si Si O Si Si O O O O O O Si O O O O Si O O O O Si Si Si O O O Si Si Si O O O O O O O Si O O O Si O O Si Si O O Hf O O O Hf Hf O O O O Hf O O Hf O O Hf O Hf O O O Hf O O O O O Hf Hf O O O O O O O Hf O O O O O O O Hf Hf Hf Hf O O O O O Hf O O Hf Hf O O Hf Hf O O Hf Hf O Hf Hf O O Sc O O O O O O Sc Ga Ga", "tags": "0001110111010010110000111011001110100011000101001010110000100111100011111221121121211121112222111222211222222112111211222111222222121121121112211111111111", "positions_angstrom": [[0.65, 7.372, 8.896], [7.923, 1.244, 9.124], [8.606, 9.774, 6.112], [1.331, 5.379, 13.689], [3.26, 9.215, 10.438], [7.219, 7.258, 10.187], [7.054, 9.508, 6.554], [7.036, 6.013, 11.219], [8.225, 2.805, 9.456], [6.217, 4.534, 11.222], [3.577, 5.791, 7.486], [4.585, 8.632, 11.287], [9.646, 9.429, 8.419], [1.666, 3.479, 5.56], [8.74, 8.03, 10.452], [0.365, 2.667, 7.658], [0.751, 2.798, 12.443], [2.51, 5.854, 11.445], [6.63, 6.561, 7.29], [2.725, 1.775, 7.181], [2.504, 6.864, 6.887], [7.392, 6.573, 8.734], [2.314, 2.452, 11.971], [2.244, 0.866, 11.573], [1.478, 8.616, 15.357], [6.426, 0.661, 8.862], [5.677, 0.717, 10.272], [9.874, 3.354, 11.704], [10.016, 9.482, 6.851], [9.395, 3.806, 5.787], [9.676, 2.882, 10.176], [9.96, 4.966, 11.731], [5.09, 9.823, 12.255], [0.58, 0.2, 6.668], [7.714, 10.542, 11.988], [1.262, 1.297, 7.671], [8.175, 3.65, 8.1], [7.003, 2.709, 5.86], [7.093, 3.429, 10.435], [4.853, 4.778, 10.396], [0.353, 3.848, 6.511], [1.536, 0.612, 9.099], [5.041, 6.431, 7.578], [6.055, 1.665, 12.863], [3.737, 4.37, 6.741], [4.857, 5.475, 15.629], [5.783, 1.675, 6.17], [3.136, 2.977, 6.176], [9.044, 10.129, 14.194], [4.432, 2.27, 5.443], [4.373, 7.389, 12.267], [7.929, 3.869, 6.513], [3.221, 4.891, 10.415], [1.964, 10.247, 10.436], [6.676, 9.743, 8.127], [6.801, 7.912, 6.384], [5.627, 1.62, 7.804], [6.175, 0.134, 5.728], [3.9, 0.59, 14.571], [0.434, 5.36, 7.128], [0.163, 8.031, 6.434], [10.171, 8.477, 9.614], [0.574, 9.325, 10.694], [5.954, 4.379, 12.784], [5.919, 8.231, 10.33], [0.928, 6.899, 7.34], [2.892, 5.455, 8.918], [7.207, 5.324, 6.403], [6.139, 0.441, 11.812], [10.35, 5.749, 13.105], [2.696, 3.336, 10.671], [10.052, 7.307, 12.942], [8.137, 1.364, 13.838], [1.278, 0.264, 20.319], [10.023, 8.369, 22.329], [4.708, 3.858, 15.883], [9.127, 8.243, 17.366], [3.026, 1.681, 20.802], [6.756, 1.538, 15.305], [-0.108, 1.723, 18.287], [6.527, 0.311, 22.273], [3.035, 7.69, 18.823], [10.024, 6.929, 20.805], [1.019, 10.221, 15.322], [2.822, 0.392, 18.289], [8.124, 5.345, 18.279], [4.774, 8.044, 20.515], [8.604, 6.43, 16.586], [1.827, 9.292, 18.697], [4.33, 6.196, 16.964], [4.775, 9.517, 21.904], [8.286, 5.515, 20.319], [3.025, 0.311, 22.275], [8.272, 8.041, 20.517], [2.893, 0.486, 16.255], [2.121, 8.063, 14.029], [6.33, 5.954, 15.236], [6.521, 8.37, 22.332], [4.775, 2.795, 20.512], [6.526, 5.56, 22.274], [4.775, 4.266, 21.902], [1.037, 3.386, 18.02], [9.795, 7.121, 18.745], [10.028, 5.56, 22.279], [3.025, 5.562, 22.277], [3.026, 8.371, 22.329], [8.286, 0.264, 20.319], [1.277, 5.514, 20.32], [10.027, 0.309, 22.277], [8.772, 8.828, 12.731], [9.569, 4.979, 14.343], [8.276, 2.792, 20.517], [4.622, 1.604, 16.691], [9.779, 4.321, 18.274], [8.323, 10.206, 16.952], [1.274, 8.042, 20.518], [0.19, 7.698, 15.906], [4.904, 7.683, 18.062], [3.024, 6.932, 20.804], [6.523, 6.931, 20.805], [1.276, 9.516, 21.904], [5.418, 9.337, 17.155], [6.492, 4.33, 18.054], [2.559, 8.894, 16.594], [4.78, 0.268, 20.318], [10.027, 3.12, 22.326], [8.276, 9.515, 21.904], [6.524, 3.121, 22.328], [1.278, 2.792, 20.515], [1.278, 4.266, 21.904], [10.134, 0.764, 16.549], [3.028, 3.12, 22.328], [1.534, 2.084, 16.259], [4.901, 3.184, 18.0], [6.524, 1.682, 20.803], [2.992, 3.375, 18.533], [6.312, 1.704, 18.606], [8.279, 4.266, 21.903], [6.424, 0.514, 17.058], [6.738, 7.094, 18.636], [4.846, 2.258, 14.444], [10.027, 1.679, 20.802], [4.776, 5.517, 20.318], [9.628, 2.124, 15.128], [0.805, 3.396, 14.69], [0.957, 4.59, 16.314], [4.048, 5.86, 14.285], [0.126, 9.541, 17.758], [7.226, 7.951, 13.2], [8.716, 2.766, 12.61], [3.134, 2.798, 13.318], [5.977, 6.388, 13.36], [10.194, 5.845, 15.867], [2.776, 6.55, 13.142]]}, "run_times": ["melt and quench of 2 cells with the learned potential PET-MAD, 64 runs (154 atoms): 1,962 to 5,348 s each on 4 vCPUs (AMD EPYC, Intel Xeon).", "r²SCAN relaxation, 128 runs (154 atoms): 89 to 797 s each on 16 vCPUs (AMD EPYC, Intel Xeon).", "HSE06 single point, 4 runs (154 atoms): 390 to 873 s each on 16 vCPUs (AMD EPYC, Intel Xeon)."]}